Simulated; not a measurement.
{"material": "amorphous LaYO₃ on GaN", "family": "amorphous insulators on GaN and silicon carbide", "design": {"channel": "GaN", "host": "Y", "guest": "La", "share": 0.5, "nitrogen": 0}, "what": "one cell of amorphous LaYO₃", "formula": "La19Y19O57", "method": "Quenched from the melt with the learned potential PET-MAD, which also gave the vibrations, and relaxed with its cell in r²SCAN (our DFT code). The gap with vibrations is from one snapshot, so its difference from the gap at rest is noisy. A gap is at Γ. It passes over one filled level for every 20 anions, and up to as many empty ones that are spread over fewer than ten atoms. The optical permittivity is from r²SCAN in VASP.", "check_against_measurements": {"summary": "Barriers for holes were compared with 18 photoemission values from three groups, mostly of simple oxides on GaN. A change of insulator within one group's values was 0.63 eV off, against 1.03 eV for predicting no change, but among the metal oxides alone it was hardly better than predicting no change. Barriers for electrons failed the same check (1.6 eV off, no better than no change), and oxynitrides, the interface's own dipole and the other properties are unchecked.", "properties": {"barrier for holes": {"bar": "missed, with an error in a change of 0.63 eV, where 0.5 was allowed and predicting no change gives 1.03", "least_change_taken_as_resolved": "0.65 eV"}}, "failed": {"barrier for electrons": "an error in a change of 1.63 eV, against a bar of 0.50 and 1.60 for predicting no change"}}, "caveats": ["The hybrid's gaps of these glasses can miss those of real films by about 2 eV either way. Silica's is 9.9 eV against a measured 8.9 (Afanas'ev and Stesmans, 2000), and MgO's barriers on GaN are 2.3 eV for holes and 0.1 for electrons, against a measured 1.2 and 2.8 (Supardan and colleagues, 2019)."], "caution": "Some of these results are doubtful; see the notes after them.", "quench_ps": 13.8, "partly_crystallised": false, "density_g_cm3": 5.573, "optical_permittivity_zz": 3.969, "gap_ev": {"r2scan": 3.854, "hse06": 4.843, "dielectric_dependent_pbe0": 5.594, "dielectric_dependent_pbe0_with_vibrations": 5.462}, "cations": {"La": {"anions_around": 6.211, "median_bond_angstrom": 2.456}, "Y": {"anions_around": 5.947, "median_bond_angstrom": 2.29}}, "largest_force_left_ev_angstrom": 0.023, "structure_from_learned_potential": {"lattice_angstrom": [[11.606, 0.0, 0.0], [0.0, 11.606, 0.0], [0.0, 0.0, 11.606]], "sites_fractional": [["O", 0.9553, 0.6694, 0.9659], ["O", 0.5214, 0.9477, 0.9433], ["Y", 0.0268, 0.7968, 0.1042], ["La", 0.356, 0.6019, 0.0201], ["La", 0.0765, 0.8117, 0.4447], ["O", 0.7921, 0.4254, 0.3899], ["Y", 0.3868, 0.664, 0.7254], ["O", 0.7089, 0.6709, 0.1974], ["La", 0.0827, 0.4609, 0.9146], ["Y", 0.6048, 0.1283, 0.5335], ["Y", 0.0805, 0.5142, 0.5884], ["La", 0.6344, 0.4622, 0.5365], ["O", 0.5538, 0.4354, 0.3363], ["O", 0.1542, 0.9299, 0.5903], ["La", 0.7857, 0.0157, 0.2901], ["Y", 0.8591, 0.275, 0.7306], ["Y", 0.1356, 0.1161, 0.8923], ["O", 0.0839, 0.4116, 0.393], ["O", 0.5175, 0.2284, 0.1533], ["O", 0.201, 0.7031, 0.1116], ["O", 0.0358, 0.1318, 0.0534], ["Y", 0.895, 0.9755, 0.9228], ["La", 0.1271, 0.5291, 0.2296], ["O", 0.4165, 0.5032, 0.8313], ["O", 0.3409, 0.9698, 0.2029], ["La", 0.6136, 0.4388, 0.9033], ["O", 0.2505, 0.1777, 0.6015], ["O", 0.7464, 0.8598, 0.8909], ["Y", 0.8998, 0.2612, 0.0583], ["O", 0.3136, 0.226, 0.2892], ["O", 0.7262, 0.4121, 0.7213], ["La", 0.836, 0.558, 0.0832], ["La", 0.8208, 0.9392, 0.5959], ["Y", 0.4146, 0.38, 0.2294], ["Y", 0.6004, 0.9011, 0.7781], ["O", 0.4588, 0.7408, 0.1283], ["La", 0.3306, 0.9185, 0.9832], ["O", 0.8539, 0.2145, 0.2491], ["O", 0.1194, 0.8921, 0.2545], ["Y", 0.3018, 0.7906, 0.249], ["Y", 0.3302, 0.5954, 0.4645], ["La", 0.3488, 0.2869, 0.9957], ["Y", 0.5639, 0.7946, 0.5103], ["O", 0.9945, 0.4295, 0.0996], ["O", 0.6504, 0.6483, 0.4289], ["O", 0.0416, 0.5829, 0.7596], ["O", 0.2434, 0.4379, 0.074], ["O", 0.994, 0.3352, 0.6096], ["O", 0.2642, 0.9981, 0.8029], ["O", 0.4952, 0.471, 0.0826], ["O", 0.5247, 0.2964, 0.5831], ["O", 0.4507, 0.8444, 0.6672], ["O", 0.8588, 0.9042, 0.1075], ["Y", 0.4736, 0.0823, 0.2814], ["La", 0.0584, 0.1114, 0.5998], ["O", 0.3457, 0.5438, 0.2781], ["O", 0.9649, 0.6538, 0.2216], ["Y", 0.6864, 0.3188, 0.2545], ["O", 0.4825, 0.5923, 0.5821], ["O", 0.7029, 0.6152, 0.9316], ["O", 0.2117, 0.2932, 0.8514], ["O", 0.434, 0.7444, 0.3813], ["Y", 0.3276, 0.994, 0.6215], ["O", 0.8493, 0.1536, 0.5433], ["O", 0.7343, 0.3685, 0.0726], ["O", 0.9367, 0.8531, 0.7463], ["O", 0.2728, 0.1109, 0.0273], ["O", 0.975, 0.1068, 0.7808], ["O", 0.5026, 0.2615, 0.8753], ["O", 0.6387, 0.1656, 0.3542], ["O", 0.2668, 0.4319, 0.5542], ["O", 0.0844, 0.9117, 0.9507], ["O", 0.3015, 0.7438, 0.8748], ["O", 0.792, 0.1333, 0.9577], ["La", 0.6067, 0.1269, 0.9988], ["La", 0.1608, 0.0836, 0.2082], ["O", 0.0803, 0.1619, 0.4018], ["O", 0.1901, 0.6792, 0.3695], ["O", 0.9717, 0.6493, 0.5207], ["La", 0.8359, 0.658, 0.3759], ["O", 0.4431, 0.046, 0.4776], ["La", 0.1234, 0.7959, 0.7744], ["La", 0.836, 0.6818, 0.7931], ["Y", 0.2203, 0.2831, 0.4411], ["La", 0.3711, 0.331, 0.7004], ["O", 0.2323, 0.668, 0.6216], ["O", 0.8888, 0.8712, 0.4123], ["O", 0.6679, 0.0484, 0.6978], ["O", 0.9331, 0.3463, 0.8846], ["La", 0.6588, 0.8209, 0.0686], ["O", 0.6696, 0.9461, 0.4599], ["O", 0.6209, 0.9954, 0.1744], ["Y", 0.9278, 0.2949, 0.4163], ["Y", 0.5412, 0.6218, 0.2681], ["O", 0.6999, 0.7847, 0.657]]}, "structure_after_r2scan": {"lattice_angstrom": [[11.951, 0.045, -0.14], [0.045, 11.174, 0.037], [-0.14, 0.037, 11.694]], "sites_fractional": [["O", 0.9562, 0.6554, 0.9647], ["O", 0.5348, 0.9549, 0.9407], ["Y", 0.0269, 0.7967, 0.1009], ["La", 0.349, 0.5991, 0.0219], ["La", 0.0639, 0.8181, 0.4317], ["O", 0.7919, 0.4189, 0.3875], ["Y", 0.4072, 0.6849, 0.7355], ["O", 0.7046, 0.6619, 0.1995], ["La", 0.0807, 0.4627, 0.9201], ["Y", 0.5872, 0.1238, 0.5333], ["Y", 0.0628, 0.494, 0.5856], ["La", 0.6273, 0.4607, 0.5403], ["O", 0.5549, 0.4385, 0.3353], ["O", 0.1275, 0.9329, 0.5861], ["La", 0.7835, 0.0122, 0.3034], ["Y", 0.8401, 0.2625, 0.7574], ["Y", 0.1363, 0.1098, 0.8893], ["O", 0.0799, 0.4105, 0.4016], ["O", 0.5132, 0.2224, 0.1557], ["O", 0.1939, 0.694, 0.1142], ["O", 0.0352, 0.132, 0.0447], ["Y", 0.8998, 0.9759, 0.9156], ["La", 0.1261, 0.5247, 0.2347], ["O", 0.4199, 0.5052, 0.834], ["O", 0.3393, 0.9689, 0.198], ["La", 0.6077, 0.4422, 0.9054], ["O", 0.2569, 0.1752, 0.5956], ["O", 0.7503, 0.8642, 0.8889], ["Y", 0.8984, 0.2575, 0.0592], ["O", 0.3213, 0.2218, 0.2932], ["O", 0.7158, 0.4161, 0.7278], ["La", 0.8384, 0.5539, 0.0863], ["La", 0.8306, 0.9333, 0.5906], ["Y", 0.4146, 0.3793, 0.2318], ["Y", 0.6205, 0.9318, 0.7764], ["O", 0.4484, 0.7427, 0.1266], ["La", 0.3497, 0.9206, 0.9801], ["O", 0.8448, 0.2081, 0.2415], ["O", 0.1191, 0.8948, 0.2473], ["Y", 0.2962, 0.7873, 0.2489], ["Y", 0.3269, 0.6108, 0.4766], ["La", 0.3527, 0.286, 0.9905], ["Y", 0.5621, 0.8018, 0.5167], ["O", 0.9923, 0.4195, 0.1136], ["O", 0.6481, 0.6525, 0.4337], ["O", 0.0813, 0.5783, 0.7562], ["O", 0.2423, 0.4282, 0.0822], ["O", 0.9642, 0.3261, 0.6077], ["O", 0.2556, 0.9891, 0.7938], ["O", 0.4884, 0.4661, 0.0817], ["O", 0.5086, 0.2991, 0.5811], ["O", 0.4718, 0.8664, 0.6826], ["O", 0.8595, 0.9026, 0.0984], ["Y", 0.4739, 0.0714, 0.2806], ["La", 0.0606, 0.1267, 0.6012], ["O", 0.344, 0.5441, 0.2906], ["O", 0.9648, 0.6542, 0.2248], ["Y", 0.6837, 0.3214, 0.2576], ["O", 0.4823, 0.5951, 0.5896], ["O", 0.7027, 0.6215, 0.9396], ["O", 0.2104, 0.2947, 0.8474], ["O", 0.4327, 0.7524, 0.3836], ["Y", 0.3145, 0.9676, 0.6155], ["O", 0.8861, 0.1088, 0.4881], ["O", 0.7278, 0.36, 0.0725], ["O", 0.9329, 0.8457, 0.7526], ["O", 0.2708, 0.1084, 0.0207], ["O", 0.9752, 0.1086, 0.7774], ["O", 0.509, 0.2514, 0.8841], ["O", 0.6308, 0.1709, 0.3632], ["O", 0.254, 0.4449, 0.5618], ["O", 0.0805, 0.9083, 0.9462], ["O", 0.306, 0.7448, 0.8782], ["O", 0.7947, 0.1472, 0.93], ["La", 0.6209, 0.1345, 0.0141], ["La", 0.1658, 0.0893, 0.2023], ["O", 0.0966, 0.1654, 0.3877], ["O", 0.1878, 0.6836, 0.3749], ["O", 0.9704, 0.6473, 0.524], ["La", 0.8313, 0.6422, 0.3767], ["O", 0.44, 0.0234, 0.478], ["La", 0.1251, 0.7951, 0.7716], ["La", 0.8264, 0.6804, 0.7959], ["Y", 0.2294, 0.2823, 0.4388], ["La", 0.3628, 0.338, 0.6999], ["O", 0.2756, 0.74, 0.619], ["O", 0.8733, 0.8518, 0.4019], ["O", 0.701, 0.0779, 0.6858], ["O", 0.9215, 0.3632, 0.8902], ["La", 0.6685, 0.8185, 0.0642], ["O", 0.6691, 0.9489, 0.4676], ["O", 0.6213, 0.99, 0.1805], ["Y", 0.9315, 0.2833, 0.4022], ["Y", 0.5384, 0.6296, 0.2735], ["O", 0.698, 0.789, 0.6649]]}, "notes_on_the_results": {"known_limit": "Against 12 measured cases on GaN and SiC, ten of this method's conduction edges were within about 0.8 eV, as often high as low. MgO's was about 3 eV too low, and that of an oxide of Al and Ti 1.5 eV too high. So a change in the barrier for electrons between insulators was no better than predicting none. "}, "run_times": ["r²SCAN and HSE06 on the channel's crystal in our DFT code (4 atoms): 11 s on 16 vCPUs (Intel Xeon).", "melt, quench and vibrations of the glass with PET-MAD, 6 runs (95 atoms): 1,310 to 1,797 s each on 4 vCPUs (AMD EPYC).", "r²SCAN relaxation of the glass in our DFT code, 6 runs (95 atoms): 314 to 618 s each on 16 vCPUs (AMD EPYC, Intel Xeon).", "levels of the glass in our DFT code, once with HSE06 and twice with dielectric-dependent PBE0, 6 runs (95 atoms): 247 to 301 s each on 16 vCPUs (AMD EPYC).", "melt and quench of the insulator on the channel with PET-MAD, 10 runs (277 atoms): 703 to 1,420 s each on 16 vCPUs (AMD EPYC, Intel Xeon).", "r²SCAN relaxation of the stack in our DFT code, 10 runs (367 atoms): 525 to 2,185 s each on 16 vCPUs (AMD EPYC, Intel Xeon)."]}